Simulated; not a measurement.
{"formula": "GaP", "crystal": "GaP", "space_group": "F-43m", "property": "how much a point defect lowers the lattice thermal conductivity", "of": {"defect": "Cl on P's site", "site": "4c (0.25, 0.25, 0.25)", "charge": 0, "unpaired_electrons": 0, "guest's_distance_from_that_site_in_r²SCAN_Å": 0.95, "masses_amu": {"Cl": 35.4, "P": 31.0}, "1e20_per_cm3_as_percent_of_the_atoms": 0.2}, "series": ["Defects on P's site in GaP, at a charge of 0, as scatterers of heat", "Cl on P's site in GaP, at each charge, as a scatterer of heat", "Cl on P's site in different crystals, at a charge of 0, as a scatterer of heat"], "method": {"programs": "VASP 6.6.1 for the forces, phono3py 4.13 for three-phonon scattering and the Boltzmann equation, FourPhonon 1.3 for four-phonon scattering, and our own scripts for the sum over the three lowest branches, isotope scattering (by Tamura's formula), relaxations, force constants and T-matrix", "steps": ["The defect's spin and starting structure were taken from a separate search of ours in VASP, among several structures. By that search's energies in r²SCAN, set against HSE06's band edges, this is its stable charge for Fermi levels from 1.52 to 2.17 eV above the valence-band top, in a gap of 2.26 eV.", "It was relaxed in r²SCAN in supercells of 64 and 216 sites, and from r²SCAN's structure in HSE06 and in PBEsol in 64, each at that method's own lattice constants. Since one k-point can distort a defect in the small supercell, r²SCAN relaxed it there with 4 symmetric ones, and the force that one alone then leaves was taken out of the other two methods' relaxations. Its distances and stretching constants are given for the large supercell in r²SCAN, and for the small one in the other two.", "In each of those, force constants were calculated for the guest and its first neighbours, and for any far-moved or spin-bearing atoms and their neighbours, by moves of ±0.02 Å, with symmetry used for equivalent atoms. In r²SCAN's small supercell that was done for the nearest 19 atoms, out to about the second neighbours, and every method takes the outer ones' part from there. HSE06 and PBEsol take the change from the small supercell to the large one from r²SCAN. Further out, to about 11 Å, the change in the force constants comes from the defect's strain and the pure crystal's third-order constants.", "Each phonon's rate of scattering is the T-matrix's, which holds to all orders for one defect in an endless crystal (after Mingo and others, 2010). It's averaged over the defect's orientations, multiplied by the concentration, and added to the phonon's other rates. A rate that is given for a frequency is a weighted mean over the phonons within about 12% of it, each scaled to it as the fourth power (or within about 20% and as the square, for the pure crystal's). So near a sharp resonance it can be far from the rate at that very frequency. Mass and bonds interfere, so their separate parts don't add up to the whole. A resonance here is a frequency at which one scattering channel's phase shift rises through an odd multiple of π/2, where that channel scatters as strongly as it can. It may be sharp or very broad, and is counted only if the shift goes on by at least 0.1π before it falls back. The shifts are found with the crystal's spectrum smoothed over about 0.2% of its highest frequency, so a resonance that needs a sharper feature of that spectrum, such as a flat band's edge, isn't counted. In 200 tests on coarser grids of frequencies and wavevectors, 96% gave the same result within 3%. In the others the lowest resonance moved by up to 60%, or was found on only one grid.", "The pure crystal was relaxed in each method, at 0 K and with no thermal expansion. HSE06's was relaxed in r²SCAN with the hybrid's change in the forces and stress added, as found in a supercell of 64 atoms.", "Its harmonic force constants come from moving each atom by ±0.02 Å, in r²SCAN in a supercell of 216 atoms. HSE06's and PBEsol's are those, plus the method's own difference from r²SCAN in 64 atoms. Each supercell has one k-point, away from Γ, and a cutoff of 420 eV. The host's Ga has its d shell in the PAW core. The dipoles' long-range part has VASP's Born charges in PBEsol, and the electronic permittivity in r²SCAN from our DFT code. It's multiplied by 1.02 in HSE06 and 0.89 in PBEsol, as fitted to their distant force constants.", "Its third- and fourth-order constants were fitted to the forces in small, randomly shaken supercells, in r²SCAN and in PBEsol. HSE06 has no fit of its own. It takes r²SCAN's, with the third order multiplied by 1.01, the ratio of the two methods' cubic forces in one shaken supercell.", "The conductivity is the lattice's alone, with three-phonon, four-phonon and natural isotope scattering, and is a mean over directions unless one is named. Relaxation times were summed over a mesh of 29,791 wavevectors, except in the three lowest branches, which our own script summed over 6,000 distinct ones that crowd towards Γ. There the three- and four-phonon rates are interpolated, with the three-phonon ones near Γ calculated on meshes two and four times as fine. For longer waves than were calculated, both are taken to fall as the square of the frequency. What the full solution of the Boltzmann equation adds to the relaxation times' result was taken from a mesh of 9,261 wavevectors, and the tunnelling between branches was added."], "known_error": "This method missed our pass mark against measurements at 300 K. For 11 impurities that give few free carriers, r²SCAN's added thermal resistivity is typically off by a factor of 1.6, either way, where the mark was 1.5. The worst three are off by 2.5 to 3, and the conductivity itself typically by 22%. Of 21 pairs of their samples that differ clearly, 15 are in the right order. A twelfth impurity gave no result. The change in the force constants is cut off beyond the nearest atoms, in every method alike. Against r²SCAN's own forces for a frozen sound wave, on ten dopants, that put the bonds' part of the scattering off by about 10% in the middle of the acoustic band, and by a typical factor of 1.5 (2.7 at worst) at the lowest frequencies tested, either way. Against published calculations of 12 defects, r²SCAN's added resistivity is within 40% for nine. For three shallow dopants it's about two to four times smaller than theirs, which we haven't explained."}, "results": {"r²SCAN": {"mean_conductivity_at_300_K_W_per_m_K": {"pure": 103, "1e17 per cm³": 101, "1e18 per cm³": 87.0, "1e19 per cm³": 53.5, "1e20 per cm³": 23.5, "1e21 per cm³": 8.35}, "defects_per_cm3_that_lower_it_by": {"a tenth": 5.6e+17, "half": 1.2e+19}, "with_1e20_defects_per_cm3": {"fall_at_300_K_percent": 77, "added_thermal_resistivity_at_300_K_m_K_per_kW": 33, "conductivity_at_300_K_with_part_of_the_scattering_W_per_m_K": {"the change of mass alone": 102, "the change of the bonds alone": 23.5}, "other_conductivities_W_per_m_K": {"at 200 K": {"pure": 173, "with_defects": 32.0}, "at 400 K": {"pure": 71.1, "with_defects": 19.1}, "at 600 K": {"pure": 42.1, "with_defects": 14.3}, "with boundaries that limit free paths to 20 nm, at 300 K": {"pure": 8.03, "with_defects": 5.14}, "with boundaries that limit free paths to 100 nm, at 300 K": {"pure": 22.3, "with_defects": 8.82}, "with boundaries that limit free paths to 1000 nm, at 300 K": {"pure": 58.9, "with_defects": 12.9}}, "below_which_half_of_the_heat_is_carried_by_relaxation_times_at_300_K": {"frequency_THz": {"pure": 2.1}, "free_path_nm": {"pure": 770}}, "mean_scattering_rates_of_phonons_at_300_K_per_ns": {"0.5 THz": {"by_the_defects": 0.18, "by_their_mass_alone": 3.7e-05, "by_their_bonds_alone": 0.18, "in_the_pure_crystal": 0.77}, "1 THz": {"by_the_defects": 4.9, "by_their_mass_alone": 0.00065, "by_their_bonds_alone": 4.8, "in_the_pure_crystal": 5.0}, "1.5 THz": {"by_the_defects": 120, "by_their_mass_alone": 0.0038, "by_their_bonds_alone": 120, "in_the_pure_crystal": 3.6}, "2 THz": {"by_the_defects": 160, "by_their_mass_alone": 0.016, "by_their_bonds_alone": 140, "in_the_pure_crystal": 3.9}, "3 THz": {"by_the_defects": 76, "by_their_mass_alone": 0.16, "by_their_bonds_alone": 77, "in_the_pure_crystal": 28}, "4 THz": {"by_the_defects": 76, "by_their_mass_alone": 0.091, "by_their_bonds_alone": 77, "in_the_pure_crystal": 160}}}, "lowest_resonance": {"frequency_THz": 1.6}, "the_guest's_neighbours": [{"to": "2 Ga", "distance_Å": 2.38, "stretching_constant_eV_per_Å2": 2.7}, {"to": "2 Ga", "distance_Å": 2.9, "stretching_constant_eV_per_Å2": 1.0}], "P's_neighbours_in_the_pure_crystal": [{"to": "4 Ga", "distance_Å": 2.37, "stretching_constant_eV_per_Å2": 6.4}], "principal_stiffnesses_against_moving_that_atom_alone_eV_per_Å2": {"Cl": [1.2, 4.6, 7.9], "P in the pure crystal": [13.1, 13.1, 13.1]}}, "HSE06": {"mean_conductivity_at_300_K_W_per_m_K": {"pure": 113, "1e17 per cm³": 110, "1e18 per cm³": 94.7, "1e19 per cm³": 56.8, "1e20 per cm³": 23.8, "1e21 per cm³": 8.16}, "defects_per_cm3_that_lower_it_by": {"a tenth": 5.2e+17, "half": 1e+19}, "with_1e20_defects_per_cm3": {"fall_at_300_K_percent": 79, "added_thermal_resistivity_at_300_K_m_K_per_kW": 33, "conductivity_at_300_K_with_part_of_the_scattering_W_per_m_K": {"the change of mass alone": 112, "the change of the bonds alone": 23.7}, "other_conductivities_W_per_m_K": {"at 200 K": {"pure": 189, "with_defects": 31.9}, "at 400 K": {"pure": 78.3, "with_defects": 19.6}, "at 600 K": {"pure": 46.7, "with_defects": 14.8}, "with boundaries that limit free paths to 20 nm, at 300 K": {"pure": 8.41, "with_defects": 5.35}, "with boundaries that limit free paths to 100 nm, at 300 K": {"pure": 23.6, "with_defects": 9.18}, "with boundaries that limit free paths to 1000 nm, at 300 K": {"pure": 63.2, "with_defects": 13.1}}, "below_which_half_of_the_heat_is_carried_by_relaxation_times_at_300_K": {"frequency_THz": {"pure": 2.1}, "free_path_nm": {"pure": 840}}, "mean_scattering_rates_of_phonons_at_300_K_per_ns": {"0.5 THz": {"by_the_defects": 0.23, "by_their_mass_alone": 3.6e-05, "by_their_bonds_alone": 0.23, "in_the_pure_crystal": 0.75}, "1 THz": {"by_the_defects": 7.7, "by_their_mass_alone": 0.00063, "by_their_bonds_alone": 7.5, "in_the_pure_crystal": 4.4}, "1.5 THz": {"by_the_defects": 210, "by_their_mass_alone": 0.0037, "by_their_bonds_alone": 200, "in_the_pure_crystal": 3.4}, "2 THz": {"by_the_defects": 160, "by_their_mass_alone": 0.015, "by_their_bonds_alone": 140, "in_the_pure_crystal": 3.5}, "3 THz": {"by_the_defects": 74, "by_their_mass_alone": 0.16, "by_their_bonds_alone": 76, "in_the_pure_crystal": 24}, "4 THz": {"by_the_defects": 77, "by_their_mass_alone": 0.095, "by_their_bonds_alone": 78, "in_the_pure_crystal": 120}}}, "lowest_resonance": {"frequency_THz": 1.5}, "the_guest's_neighbours": [{"to": "2 Ga", "distance_Å": 2.37, "stretching_constant_eV_per_Å2": 2.5}, {"to": "2 Ga", "distance_Å": 2.89, "stretching_constant_eV_per_Å2": 1.0}], "P's_neighbours_in_the_pure_crystal": [{"to": "4 Ga", "distance_Å": 2.37, "stretching_constant_eV_per_Å2": 6.7}], "principal_stiffnesses_against_moving_that_atom_alone_eV_per_Å2": {"Cl": [1.1, 4.6, 7.8], "P in the pure crystal": [13.5, 13.5, 13.5]}}, "PBEsol": {"mean_conductivity_at_300_K_W_per_m_K": {"pure": 98.3, "1e17 per cm³": 96.3, "1e18 per cm³": 84.2, "1e19 per cm³": 54.0, "1e20 per cm³": 24.2, "1e21 per cm³": 8.99}, "defects_per_cm3_that_lower_it_by": {"a tenth": 6.1e+17, "half": 1.4e+19}, "with_1e20_defects_per_cm3": {"fall_at_300_K_percent": 75, "added_thermal_resistivity_at_300_K_m_K_per_kW": 31, "conductivity_at_300_K_with_part_of_the_scattering_W_per_m_K": {"the change of mass alone": 97.7, "the change of the bonds alone": 24.1}, "other_conductivities_W_per_m_K": {"at 200 K": {"pure": 168, "with_defects": 33.1}, "at 400 K": {"pure": 66.4, "with_defects": 19.6}, "at 600 K": {"pure": 38.3, "with_defects": 14.5}, "with boundaries that limit free paths to 20 nm, at 300 K": {"pure": 8.13, "with_defects": 5.21}, "with boundaries that limit free paths to 100 nm, at 300 K": {"pure": 22.0, "with_defects": 8.95}, "with boundaries that limit free paths to 1000 nm, at 300 K": {"pure": 56.3, "with_defects": 13.2}}, "below_which_half_of_the_heat_is_carried_by_relaxation_times_at_300_K": {"frequency_THz": {"pure": 2.0}, "free_path_nm": {"pure": 760}}, "mean_scattering_rates_of_phonons_at_300_K_per_ns": {"0.5 THz": {"by_the_defects": 0.19, "by_their_mass_alone": 4.5e-05, "by_their_bonds_alone": 0.19, "in_the_pure_crystal": 0.88}, "1 THz": {"by_the_defects": 5.2, "by_their_mass_alone": 0.00081, "by_their_bonds_alone": 5.0, "in_the_pure_crystal": 3.4}, "1.5 THz": {"by_the_defects": 120, "by_their_mass_alone": 0.005, "by_their_bonds_alone": 120, "in_the_pure_crystal": 3.5}, "2 THz": {"by_the_defects": 180, "by_their_mass_alone": 0.025, "by_their_bonds_alone": 180, "in_the_pure_crystal": 5.6}, "3 THz": {"by_the_defects": 79, "by_their_mass_alone": 0.19, "by_their_bonds_alone": 80, "in_the_pure_crystal": 32}, "4 THz": {"by_the_defects": 70, "by_their_mass_alone": 0.11, "by_their_bonds_alone": 70, "in_the_pure_crystal": 110}}}, "lowest_resonance": {"frequency_THz": 1.6}, "the_guest's_neighbours": [{"to": "2 Ga", "distance_Å": 2.39, "stretching_constant_eV_per_Å2": 2.5}, {"to": "2 Ga", "distance_Å": 2.87, "stretching_constant_eV_per_Å2": 1.0}], "P's_neighbours_in_the_pure_crystal": [{"to": "4 Ga", "distance_Å": 2.37, "stretching_constant_eV_per_Å2": 6.5}], "principal_stiffnesses_against_moving_that_atom_alone_eV_per_Å2": {"Cl": [0.9, 4.1, 7.3], "P in the pure crystal": [12.5, 12.5, 12.5]}}}, "agreement": "At 300 K, 1e20 of these defects per cm³ lower the mean conductivity by 77% in r²SCAN, 79% in HSE06 and 75% in PBEsol. So the methods agree closely on the added resistivity, whose largest value is 1.06 times the smallest. Beside that of the P that it replaces, the guest's mean stiffness is 65% lower in r²SCAN, 67% lower in HSE06 and 67% lower in PBEsol. In every method the change of the bonds alone scatters more than that of mass. The lowest resonance is at 1.6 THz in r²SCAN, 1.5 THz in HSE06 and 1.6 THz in PBEsol.", "structure": {"host": {"cell_in_Å": {"r²SCAN": {"a": 5.467}, "HSE06": {"a": 5.463}, "PBEsol": {"a": 5.474}}, "sites_in_r²SCAN": [["Ga", "4a", 0.0, 0.0, 0.0], ["P", "4c", 0.25, 0.25, 0.25]], "starting_structure": "a measured one from the Crystallography Open Database"}, "the_guest's_place_in_r²SCAN_as_fractions_of_the_cell": [0.25, 0.076, 0.25], "nearby_atoms_in_r²SCAN_in_Å_from_the_guest_with_x_along_a_and_y_in_the_plane_of_a_and_b": [["Cl", 0.0, 0.0, 0.0], ["Ga", -1.59, -0.77, -1.59], ["Ga", 1.59, -0.77, 1.59], ["Ga", 0.96, 2.57, -0.96], ["Ga", -0.96, 2.57, 0.96], ["P", -2.82, -1.9, 0.01], ["P", -0.01, -1.9, 2.82], ["P", 2.82, -1.9, -0.01], ["P", 0.01, -1.9, -2.82], ["P", 2.52, 1.06, -2.52], ["P", -2.52, 1.06, 2.52], ["Ga", -1.36, -3.2, 1.36], ["Ga", 1.36, -3.2, -1.36], ["P", -2.72, 0.95, -2.72], ["P", 2.72, 0.95, 2.72]]}, "notes": {"on all the methods": ["These values are for this defect alone, spread at random, with no clusters or precipitates. The higher concentrations may be far more than the crystal can dissolve.", "In r²SCAN the guest has moved 0.9 Å off the site of the P that it replaces, so it isn't a plain substitution.", "Spin–orbit coupling is left out.", "In r²SCAN, the added resistivity at 1e20 per cm³ changes by 0.3% without the finest mesh of wavevectors, by relaxation times, and by 0.25% if the second neighbours' own force constants come from the strain alone.", "The pure crystal's own force constants and scattering rates were calculated once beforehand, in 113 core-hours, which the runs below leave out."], "on r²SCAN": ["The guest is held so loosely that it would move by 0.18 Å (root mean square) along its softest direction at 300 K, against 0.08 Å in the pure crystal. Harmonic force constants describe that poorly, so these values are rough.", "Left free, it lost some of the symmetry of r²SCAN's structure in the small supercell, but gained under 1 meV by that. The single k-point lacks that symmetry too and is the likely cause, so it was relaxed again with the symmetry held, and that is the structure used."], "on HSE06": ["The guest is held so loosely that it would move by 0.19 Å (root mean square) along its softest direction at 300 K, against 0.08 Å in the pure crystal. Harmonic force constants describe that poorly, so these values are rough."], "on PBEsol": ["The guest is held so loosely that it would move by 0.21 Å (root mean square) along its softest direction at 300 K, against 0.09 Å in the pure crystal. Harmonic force constants describe that poorly, so these values are rough.", "Left free, it lost some of the symmetry of r²SCAN's structure in the small supercell, but gained under 1 meV by that. The single k-point lacks that symmetry too and is the likely cause, so it was relaxed again with the symmetry held, and that is the structure used."]}, "run_times": ["r²SCAN relaxation in VASP, 3 runs (64 to 216 atoms): 534 to 1,721 s each on 32 vCPUs (AMD EPYC).", "r²SCAN relaxation in VASP (64 atoms): 73 s on 16 vCPUs (Intel Xeon).", "r²SCAN force constants in VASP (64 atoms): 1,305 s on 16 vCPUs (AMD EPYC).", "the change in the force constants, and the supercell's stability, 4 runs: 1 to 2 s each on 4 vCPUs (AMD EPYC, Intel Xeon).", "r²SCAN force constants in VASP, 7 runs (216 atoms): 1,060 to 2,734 s each on 32 vCPUs (AMD EPYC, Intel Xeon).", "the T-matrix, and the Boltzmann equation in phono3py, 3 runs: 287 to 378 s each on 16 vCPUs (AMD EPYC, Intel Xeon).", "the scattering's phase shifts, for any resonances, 3 runs: 101 to 112 s each on 16 vCPUs (AMD EPYC).", "HSE06 relaxation in VASP (64 atoms): 347 s on 16 vCPUs (AMD EPYC).", "HSE06 force constants in VASP, 2 runs (64 atoms): 1,725 to 2,193 s each on 16 vCPUs (AMD EPYC, Intel Xeon).", "PBEsol relaxation in VASP, 2 runs (64 atoms): 86 to 135 s each on 16 vCPUs (AMD EPYC).", "PBEsol force constants in VASP (64 atoms): 428 s on 16 vCPUs (Intel Xeon)."]}